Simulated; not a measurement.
{"formula": "CsCrF4", "space_group": "P-62m", "property": "band gap and magnetic moments under pressure", "method": {"name": "r²SCAN+U (U = 1 eV on Cr), from cells of slightly less and more volume with the shape and atoms relaxed, at 0 K", "program": "dft", "known_error": "In our tests of r²SCAN on nine mostly stiff crystals without moments, the gap's dE/d ln V was on average 1.0 eV from the measured one and its dE/dP 7 meV per GPa, though a soft crystal's error per GPa can be many times that, and those tests say nothing of a magnet's slopes."}, "notes": ["The remaining notes are on the crystal's structure and ground state.", "In our tests on five chlorides and bromides, the gap in r²SCAN with a U was up to 1.5 eV too narrow. We have tested no fluoride, whose gap may be several eV too narrow.", "r²SCAN+U can choose the wrong magnetic order, or give one to a crystal that really has none."], "caution": "Some of these results are doubtful; see the notes after them.", "structure": {"cell": {"a": 9.609, "c": 3.881}, "sites": [["Cs", "3f", 0.4272, 0, 0], ["Cr", "3g", 0.7746, 0, 0.5], ["F", "3f", 0.7785, 0, 0], ["F", "3g", 0.1676, 0, 0.5], ["F", "6k", 0.1613, 0.7219, 0.5]], "relaxed_in": "r²SCAN+U (U = 1 eV on Cr)", "starting_structure": "a measured one from the Crystallography Open Database"}, "values": {"gap_slope_with_pressure_meV_per_GPa": 3.3, "gap_slope_with_log_volume_eV": -0.1, "least_direct_gap_slope_with_log_volume_eV": -0.1, "log_moment_slope_with_log_volume": 0.03, "hydrostatic_bulk_modulus_GPa": 32.1}, "ground_state": {"method": "r²SCAN+U", "program": "dft", "energy_above_hull_meV_per_atom": 0, "band_gap_eV": 3.29, "magnetic_order": "antiferromagnetic"}, "notes_on_the_results": {"notes": ["With 2% less and more volume (steps of 0.02 in ln V), and the shape and atoms relaxed, in the same magnetic order, the pressure changes by +0.67 and −0.61 GPa, which is a bulk modulus of 32.1 GPa. Each 1% of volume changes a by 0.45% and c by 0.11%.", "The r²SCAN+U gap changes by +2 meV when squeezed and by −2 meV when stretched, so dE/d ln V is −0.10 eV and dE/dP is 3.3 meV per GPa.", "The gap stays direct, so the least direct gap has nearly the same slope.", "The integral of the spin density's size, which is 0.51 μB per atom, changes by −0.05% when squeezed and by +0.05% when stretched, so d ln m/d ln V is 0.03.", "A slope of under 1 eV in the volume is within the method's error, so even its sign is unsure.", "The remaining notes are on the crystal's structure and ground state.", "In its magnetic order, a distortion shifts atoms by up to 0.01 Å, which is averaged out in the structure that is given."]}, "run_times": {"this_property": ["r²SCAN+U relaxation in a fixed cell, 6 runs (36 atoms, 72 k-points, spin-polarised): from 51 s (1 step) to 2.0 min (4 steps) on 16 vCPUs (AMD EPYC), summing to 8.8 min.", "r²SCAN+U single point with band energies, 3 runs (36 atoms, 72 k-points, bands at 33 k-points, spin-polarised): 73 to 87 s each on 16 vCPUs (AMD EPYC), summing to 3.9 min.", "Together these used 3.4 vCPU-hours."]}}